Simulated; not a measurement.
{"formula": "La2Ni5Cu5", "space_group": "Pmmm", "property": "plasma frequency and Fermi velocity", "method": {"name": "r²SCAN", "program": "The DFT code and BoltzTraP2 26.3.1", "known_error": "In our tests on 28 metals, its plasma frequencies missed the measured ones by 13% in the median and were mostly too high, most of all in the magnets Fe and FeSn, at 1.7 and 2.6 times the measured."}, "notes": ["BoltzTraP2 interpolated the bands from 531 irreducible k-points. The sums over the Fermi surface are at 300 K, without spin–orbit coupling. The plasma frequency is Drude's, unscreened. All electrons are taken to have one mean free path λ, which isn't calculated. Correlations that make electrons heavier are left out."], "values": {"plasma_frequency_eV": 3.68, "rms_fermi_velocity_1e5_m_per_s": 4.54, "resistivity_times_mean_free_path_1e-16_ohm_m2": 17.1, "lowest_plasma_frequency_eV": 3.43, "highest_plasma_frequency_eV": 3.95, "resistivity_times_mean_free_path_along_best_axis_1e-16_ohm_m2": 15.4, "resistivity_times_mean_free_path_along_worst_axis_1e-16_ohm_m2": 19.3}, "structure": {"cell": {"a": 4.036, "b": 5.004, "c": 8.638}, "sites": [["La", "1a", 0, 0, 0], ["La", "1g", 0, 0.5, 0.5], ["Ni", "1d", 0.5, 0, 0.5], ["Ni", "2q", 0, 0, 0.3395], ["Ni", "2r", 0, 0.5, 0.165], ["Cu", "1f", 0.5, 0.5, 0], ["Cu", "4v", 0.5, 0.2491, 0.2515]], "relaxed_in": "r²SCAN", "starting_structure": "a calculated one from the Open Quantum Materials Database"}, "ground_state": {"method": "r²SCAN", "program": "dft", "energy_above_hull_meV_per_atom": 0, "magnetic_order": "none"}, "notes_on_the_results": {"notes": ["The plasma frequency is 3.95 eV along a, 3.66 along b and 3.43 along c, with a root mean square of 3.68. On their own k-mesh, these sums have 0.37 states per eV and atom at the Fermi level.", "The resistivity times λ is 15.4 × 10⁻¹⁶ Ω m² along a, 17.0 along b and 19.3 along c, with a harmonic mean of 17.1."]}, "run_times": {"this_property": ["r²SCAN single point with band energies, 5 runs (12 atoms, 252 k-points): from 8 s (bands at 90 k-points) to 25 s (bands at 320 k-points) on 16 vCPUs (AMD EPYC), summing to 94 s.", "BoltzTraP2, band interpolation and Boltzmann transport, 3 runs (12 atoms, 8 bands): from 5 s (90 irreducible k-points) to 6 s (531 irreducible k-points) on 4 vCPUs (AMD EPYC), summing to 17 s.", "Together these used 26 vCPU-minutes."]}}